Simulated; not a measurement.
{"formula": "Na2LaSbS4", "space_group": "Imma", "property": "effective masses", "method": {"name": "r²SCAN without spin–orbit coupling or phonons, as the bare bands' conductivity masses, averaged over each edge's carriers at 300 K", "program": "The DFT code and BoltzTraP2 26.3.1", "known_error": "In our tests against HSE06 with spin–orbit coupling, r²SCAN's mean masses were 8% off for the electrons of 12 semiconductors and 13% off for the holes of nine, which were mostly too light."}, "notes": ["A carrier's mass is the harmonic mean over directions.", "The distance to the next band is the least at one k-point, among the states within 0.1 eV of the edge.", "Spin–orbit coupling on its heavy atoms can change the masses markedly.", "Coordinates of k are in the reciprocal axes of the conventional cell.", "The remaining notes are on the crystal's structure and ground state.", "The gap in r²SCAN is typically 20 to 30% too narrow, by our tests."], "values": {"electron_mass_mₑ": 0.41, "electron_masses_by_direction_mₑ": {"along a": 0.21, "along c": 0.74, "along b": 0.87}, "electron_density_of_states_mass_mₑ": 0.83, "effective_density_of_conduction_states_at_300_K_per_cm3": 1.9e+19, "conduction_bottom_at": "zone-boundary point k = (0, 0.5, 0.5)", "distance_to_the_next_conduction_band_eV": 0.65, "hole_mass_mₑ": 0.93, "hole_masses_by_direction_mₑ": {"along c": 0.55, "along a": 1.3, "along b": 1.5}, "hole_density_of_states_mass_mₑ": 1.6, "effective_density_of_valence_states_at_300_K_per_cm3": 4.9e+19, "valence_top_at": "zone-boundary point k = (0, 0, 1)", "distance_to_the_next_valence_band_eV": 0.0}, "structure": {"cell": {"a": 8.036, "b": 8.335, "c": 11.568}, "sites": [["Na", "4a", 0, 0, 0], ["Na", "4c", 0.25, 0.25, 0.25], ["La", "4b", 0, 0, 0.5], ["Sb", "4d", 0.25, 0.25, 0.75], ["S", "8h", 0, 0.0169, 0.7488], ["S", "8i", 0.2462, 0.25, 0.5096]], "relaxed_in": "r²SCAN", "starting_structure": "a calculated one from the Alexandria database"}, "ground_state": {"method": "r²SCAN", "program": "dft", "energy_above_hull_meV_per_atom": 35, "magnetic_order": "none"}, "run_times": {"this_property": ["r²SCAN single point with band energies (16 atoms, 3×3×3 k-mesh, bands at 27 k-points): 13 s on 4 vCPUs (Intel Xeon).", "r²SCAN single point with band energies, 5 runs (16 atoms, 3×3×3 k-mesh): from 14 s (bands at 254 k-points) to 36 s (bands at 320 k-points) on 16 vCPUs (Intel Xeon), summing to 1.9 min.", "BoltzTraP2, band interpolation and Boltzmann transport (16 atoms, 4 bands, 677 irreducible k-points): 17 s on 4 vCPUs (Intel Xeon).", "Together these used 32 vCPU-minutes."]}}